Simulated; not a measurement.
{"formula": "Y2MnSn2", "space_group": "C2/m", "property": "electric field gradients and quadrupole couplings", "method": {"name": "r²SCAN", "program": "dft", "known_error": "In our tests on 74 crystals, none a known magnet or with a U, 83 quadrupole couplings lay typically 10% from the measured ones, but small ones can be far off, and in four salts with nearly degenerate d orbitals Fe's Mössbauer splittings were mostly 1.6 to 3 times too large."}, "notes": ["The gradients are for atoms at rest. Vzz is the tensor's principal value of largest size. A coupling is the size of eQVzz/h, for the isotope's tabulated quadrupole moment Q (Stone, IAEA, INDC(NDS)-0833, 2021). A site's number counts its element's sites in the structure's order.", "Spin–orbit coupling is left out, which can move the gradients at and beside Sn. In our tests it moved some heavy elements' by next to nothing, and Bi's in Bi₂Se₃ by over half.", "The gradients are those of the magnetic state, whose order, uneven filling of the orbitals or slight distortion can give a site a gradient or an asymmetry that the structure's symmetry forbids. Where it makes a site's atoms differ, the largest is given. An NQR line leaves out the hyperfine field of that order, which would split it.", "The remaining notes are on the crystal's structure and ground state.", "r²SCAN can give a metal moments that are too large, or that the real one lacks, and can choose the wrong order."], "caution": "Some of these results are doubtful; see the notes after them.", "values": {"sites": {"Y1": {"Vzz_1e21_V_per_m2": -1.85, "asymmetry": 0.42}, "Y2": {"Vzz_1e21_V_per_m2": -2.56, "asymmetry": 0.24}, "Mn": {"Vzz_1e21_V_per_m2": 2.14, "asymmetry": 0.73, "Vzz_axis": "at 84° to its shortest bond (to Sn)", "isotope": "55Mn", "quadrupole_coupling_size_MHz": 17.1, "highest_NQR_line_MHz": 4.74}, "Sn1": {"Vzz_1e21_V_per_m2": 14.6, "asymmetry": 0.32}, "Sn2": {"Vzz_1e21_V_per_m2": 16.4, "asymmetry": 0.27}}}, "structure": {"cell": {"a": 11.392, "b": 4.541, "c": 10.831, "beta": 116.95}, "sites": [["Y", "4i", 0.0026, 0, 0.1717], ["Y", "4i", 0.1834, 0, 0.6083], ["Mn", "4i", 0.2844, 0, 0.15], ["Sn", "4i", 0.3517, 0, 0.9302], ["Sn", "4i", 0.4706, 0, 0.6175]], "relaxed_in": "r²SCAN", "starting_structure": "a calculated one from the Alexandria database"}, "ground_state": {"method": "r²SCAN", "program": "dft", "energy_above_hull_meV_per_atom": 0, "magnetic_order": "antiferromagnetic"}, "notes_on_the_results": {"notes": ["By Löwdin's projections, Mn's d orbitals hold 5.55 electrons, and dxy + dx²−y² − (dxz + dyz)/2 − dz² is +0.03, with z along the axis of Vzz. These counts move charge from anions to cations, so they compare only between sites with like neighbours, and to about 0.03 electron. A positive imbalance makes Vzz more positive, but uneven p orbitals, which aren't counted, often outweigh it.", "At Y1, Y2, Sn1 and Sn2, a coarser mesh of k-points may change the gradient by up to a quarter, or by 0.04 × 10²¹ V/m² where it is small."]}, "run_times": {"this_property": ["r²SCAN single point with electric field gradients, 2 runs (10 atoms, spin-polarised): 3.3 min (882 k-points) and 6.2 min (1,680 k-points) on 16 vCPUs (Intel Xeon).", "r²SCAN single point (10 atoms, 450 k-points, spin-polarised): 49 s on 16 vCPUs (AMD EPYC).", "Together these used 2.8 vCPU-hours."]}}